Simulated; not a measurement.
{"formula": "K2(H3PO4)(SeO4)", "space_group": "Pc", "property": "relaxed structure and formation energy", "method": {"name": "r²SCAN", "program": "dft", "known_error": "On oxides and halides in our tests, it missed measured formation enthalpies by 0.07 eV per atom and volumes by 1% on average. Its competing phases and elements may have used any of our builds. Put on one zero, their energies agreed within 0.13 meV per atom in nine of ten, but about one magnetic run in fifty ended in another state."}, "notes": ["A learned potential took the relaxation's first steps, and DFT finished it. No distortion of lower symmetry was looked for, except any that an order of spins or orbitals brings, so the crystal may be unstable against one.", "The hull is built from a list of measured and predicted phases of these elements, in the same method. Most of those were relaxed by a learned potential and then loosely by DFT, which in a few left the potential's cell as it was.", "The formation energy leaves out zero-point energy, which matters with so much hydrogen.", "A label such as K1 counts that element's sites, in the structure's order.", "Our list of phases has no other structure of this formula, so none was compared.", "The relaxed crystal is itself among the listed phases, one from the Materials Project.", "The gap in r²SCAN is typically 20 to 30% too narrow, by our tests."], "values": {"formation_energy_eV_per_atom": -1.608, "energy_above_hull_meV_per_atom": 0, "cohesive_energy_eV_per_atom": 4.1, "band_gap_eV": 5.1, "gap_is_direct": false, "least_direct_gap_eV": 5.22, "density_g_per_cm3": 2.65, "volume_Å3_per_atom": 13.32, "magnetic_order": "none", "dimensions_of_bonding": 3, "is_polar": true, "nearest_neighbours_Å": {"H–O": 1.02, "P–O": 1.48, "Se–O": 1.63, "K–O": 2.71}, "neighbours": {"K1 and K2": "9 O at 2.71 to 3.16 Å", "H1 and H2": "1 O at 1.02 to 1.03 Å, facing 1 O at 1.50 to 1.53 Å (O–H···O 174 to 180°)", "H3": "1 O at 1.04 Å, facing 1 O at 1.47 Å (O–H···O 175°)", "P": "4 O (1 at 1.48 and 3 at 1.57 Å)", "Se": "4 O (1 at 1.63, 1 at 1.65 and 2 at 1.66 Å) [SeO₄ tetrahedron]", "O1": "1 P at 1.48 Å and 3 K (1 at 2.72, 1 at 2.84 and 1 at 2.87 Å)", "O2, O3 and O5": "1 H at 1.02 to 1.04 Å, 1 P at 1.57 Å and 2 K at 2.92 to 3.16 Å", "O4, O6 and O7": "1 H at 1.47 to 1.53 Å (bonded to another atom), 1 Se at 1.65 to 1.66 Å and 2 K at 2.81 to 3.12 Å", "O8": "1 Se at 1.63 Å and 3 K (1 at 2.71, 1 at 2.86 and 1 at 2.92 Å)"}, "shortest_distances_of_other_pairs_Å": {"K–P": 3.48}, "lowest_mixture_of_other_formulas": [{"formula": "K4(HSeO4)2(H3PO4)(SeO4)", "space_group": "P1", "share_of_atoms": 0.644, "formation_energy_eV_per_atom": -1.407, "structure_is_from": "the Materials Project"}, {"formula": "KH2PO4", "space_group": "Fdd2", "share_of_atoms": 0.356, "formation_energy_eV_per_atom": -1.964, "structure_is_from": "the Materials Project"}], "energy_above_that_mixture_meV_per_atom": -3}, "structure": {"cell": {"a": 7.17, "b": 7.513, "c": 9.442, "beta": 128.23}, "sites": [["K", "2a", 0, 0.0462, 0], ["K", "2a", 0.2054, 0.4441, 0.4131], ["H", "2a", 0.4757, 0.2536, 0.8098], ["H", "2a", 0.5701, 0.2368, 0.1742], ["H", "2a", 0.7108, 0.1789, 0.6029], ["P", "2a", 0.4493, 0.0386, 0.9581], ["Se", "2a", 0.7426, 0.4554, 0.4493], ["O", "2a", 0.2517, 0.0908, 0.377], ["O", "2a", 0.4214, 0.2006, 0.0481], ["O", "2a", 0.4572, 0.1189, 0.8078], ["O", "2a", 0.4788, 0.456, 0.7952], ["O", "2a", 0.7008, 0.0415, 0.6066], ["O", "2a", 0.7439, 0.3733, 0.613], ["O", "2a", 0.7879, 0.2885, 0.359], ["O", "2a", 0.9542, 0.3981, 0.0343]], "relaxed_in": "r²SCAN", "before_relaxation": {"source": "a calculated one from the Materials Project", "space_group": "Pc", "cell": {"a": 7.396, "b": 7.603, "c": 9.705, "beta": 128.87}, "sites": [["K", "2a", 0, 0.0486, 0], ["K", "2a", 0.2128, 0.4444, 0.4164], ["H", "2a", 0.4813, 0.2501, 0.8133], ["H", "2a", 0.5676, 0.2365, 0.1725], ["H", "2a", 0.7162, 0.177, 0.6013], ["P", "2a", 0.448, 0.0384, 0.9582], ["Se", "2a", 0.7503, 0.4524, 0.4504], ["O", "2a", 0.2534, 0.0916, 0.3772], ["O", "2a", 0.4199, 0.1997, 0.0464], ["O", "2a", 0.4485, 0.1172, 0.8068], ["O", "2a", 0.4915, 0.4499, 0.8027], ["O", "2a", 0.698, 0.0387, 0.6062], ["O", "2a", 0.755, 0.3627, 0.612], ["O", "2a", 0.7839, 0.2876, 0.3518], ["O", "2a", 0.9666, 0.4049, 0.0405]]}}, "notes_on_the_results": {"notes": ["The formation energy is relative to bcc K, H₂ molecules, black P (measured enthalpies usually start from red P or else from white P, which lies higher), trigonal Se and O₂ molecules.", "No moments survive from a start with parallel spins.", "The band gap is indirect, from the zone-boundary point k = (0.5, 0, 0) to Γ. The least direct gap lies at Γ. Here k is in the reciprocal axes of the conventional cell."]}, "run_times": {"relaxation_and_ground_state": ["The learned potential PET-MAD, first guess at the structure, which DFT may not use (30 atoms): 15 s on 4 vCPUs (AMD EPYC).", "r²SCAN single point (30 atoms, 24 k-points, spin-polarised): 59 s on 4 vCPUs (Intel Xeon Platinum 8488C).", "r²SCAN single point (30 atoms, 90 k-points): 23 s on 16 vCPUs (AMD EPYC).", "r²SCAN relaxation (30 atoms, 24 k-points, 7 steps): 5 s on one H100 GPU.", "r²SCAN single point with band energies, 2 runs (30 atoms, 24 k-points): 15 s (bands at 81 k-points) and 15 s (bands at 27 k-points) on 16 vCPUs.", "Together these used 19 vCPU-minutes and 5 s of an H100."]}}